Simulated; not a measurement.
{"formula": "Fr5PuO6", "space_group": "C2/m", "property": "effective masses", "method": {"name": "r²SCAN+rVV10 without spin–orbit coupling or phonons, as the bare bands' conductivity masses, averaged over each edge's carriers at 300 K", "program": "The DFT code and BoltzTraP2 26.3.1", "known_error": "We have no test on magnets or on bands as narrow as its electrons', whose masses depend strongly on the functional, and whose real carriers often hop as small polarons."}, "notes": ["A carrier's mass is the harmonic mean over directions.", "The distance to the next band is the least at one k-point, among the states within 0.1 eV of the edge.", "A density-of-states mass is that of one band with both spins which would hold as many carriers.", "The moments are held in their order, which a real crystal may have lost at 300 K. Another order, even of nearly the same energy, can halve or double a heavy mass.", "In reality an actinide's 5f bands are much changed by spin–orbit coupling and by correlation, which are left out, so the figures for any edge that is made of them are only a rough guide.", "Coordinates of k are in the reciprocal axes of the conventional cell.", "The remaining notes are on the crystal's structure and ground state.", "Nearly all the compounds of Fr from which the hull is built are copies of like elements' compounds, so a missing competing phase is likelier than usual.", "A partly filled 5f shell has several states in r²SCAN, and a calculation can end in one that is up to 0.1 eV per atom above the lowest, with another gap and another ranking of the magnetic orders.", "r²SCAN puts the filled 5f levels of plutonium too high and the empty ones too low, so the real gap may be much wider than r²SCAN's, as it was by 1.5 to 2 eV in our tests of three dioxides.", "With spin–orbit coupling a gap in r²SCAN+rVV10 is usually too narrow, so it needn't be nearer the real one than the gap without.", "r²SCAN+rVV10 can choose the wrong magnetic order, or give one to a crystal that really has none."], "caution": "The crystal's structure or ground state is in some doubt; see the notes after the results.", "values": {"electron_mass_mₑ": 17, "electron_masses_by_direction_mₑ": {"along b": 13, "at 12° from [101]": 16, "at 15° from [10−1]": 31}, "electron_density_of_states_mass_mₑ": 14, "effective_density_of_conduction_states_at_300_K_per_cm3": 1.3e+21, "conduction_bottom_at": "zone-boundary point k = (0, 0, 0.5)", "distance_to_the_next_conduction_band_of_its_spin_eV": 0.0, "distance_to_the_conduction_bottom_of_the_other_spin_eV": 0.16, "hole_mass_mₑ": 2.1, "hole_masses_by_direction_mₑ": {"along [101]": 1.6, "along b": 1.8, "at 3° from [10−1]": 3.7}, "hole_density_of_states_mass_mₑ": 3.0, "effective_density_of_valence_states_at_300_K_per_cm3": 1.3e+20, "valence_top_at": "zone-boundary point k = (0.5, 0.5, −0.5)", "distance_to_the_next_valence_band_of_its_spin_eV": 0.0, "distance_to_the_valence_top_of_the_other_spin_eV": 0.04}, "structure": {"cell": {"a": 7.184, "b": 12.442, "c": 6.922, "beta": 109.46}, "sites": [["Fr", "2a", 0, 0, 0], ["Fr", "4g", 0, 0.3332, 0], ["Fr", "4h", 0, 0.1666, 0.5], ["Pu", "2d", 0, 0.5, 0.5], ["O", "4i", 0.3334, 0, 0.6886], ["O", "8j", 0.1736, 0.3865, 0.6772]], "relaxed_in": "r²SCAN+rVV10", "starting_structure": "a guess, made by putting other elements into another crystal's structure, with its cell estimated from like compounds, by learned potentials and a fit to DFT's volumes"}, "ground_state": {"method": "r²SCAN+rVV10", "program": "dft", "energy_above_hull_meV_per_atom": 0, "magnetic_order": "ferromagnetic", "kind_of_order_is_decided_in_this_method": false}, "notes_on_the_results": {"notes": ["The remaining notes are on the crystal's structure and ground state.", "The ground state's moments on plutonium are the spins alone, without the orbital moments that spin–orbit coupling brings. The real moments on plutonium, and their order, may be quite different, or they may vanish.", "The magnetic order is undecided, since the lowest states are too close to rank with confidence."]}, "run_times": {"this_property": ["r²SCAN+rVV10 single point with band energies, 5 runs (12 atoms, 160 k-points, spin-polarised): from 88 s (bands at 63 k-points) to 2.2 min (bands at 285 k-points) on 16 vCPUs (Intel Xeon), summing to 9.5 min.", "BoltzTraP2, band interpolation and Boltzmann transport (12 atoms, 20 bands, 569 irreducible k-points): 11 s on 4 vCPUs (AMD EPYC).", "Together these used 2.5 vCPU-hours."]}}